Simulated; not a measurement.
{"formula": "Gd2W2O9", "space_group": "P2_1/c", "property": "electric field gradients and quadrupole couplings", "method": {"name": "r²SCAN", "program": "dft", "known_error": "In our tests on 74 crystals, none a known magnet or with a U, 83 quadrupole couplings lay typically 10% from the measured ones, but small ones can be far off, and in four salts with nearly degenerate d orbitals Fe's Mössbauer splittings were mostly 1.6 to 3 times too large."}, "notes": ["The gradients are for atoms at rest. Vzz is the tensor's principal value of largest size. A coupling is the size of eQVzz/h, for the isotope's tabulated quadrupole moment Q (Stone, IAEA, INDC(NDS)-0833, 2021). A site's number counts its element's sites in the structure's order.", "Spin–orbit coupling is left out, which can move the gradients at and beside Gd and W. In our tests it moved some heavy elements' by next to nothing, and Bi's in Bi₂Se₃ by over half.", "The gradient at Gd1 and Gd2 is less sure than the known error says: in our tests on three metals, Gd's was 0.4 to 1.6 times the measured one.", "We haven't compared a gradient at W1 and W2 with measurement, so the known error doesn't cover it.", "The gradients are those of the magnetic state, whose order, uneven filling of the orbitals or slight distortion can give a site a gradient or an asymmetry that the structure's symmetry forbids. Where it makes a site's atoms differ, the largest is given. An NQR line leaves out the hyperfine field of that order, which would split it.", "The remaining notes are on the crystal's structure and ground state.", "In a wide-gap oxide of Ti, V, Nb, Ta, Mo or W, the gap in r²SCAN is typically 0 to 15% below the measured edge of absorption, by our tests.", "r²SCAN can choose the wrong magnetic order, or give one to a crystal that really has none."], "caution": "Some of these results are doubtful; see the notes after them.", "values": {"sites": {"Gd1": {"Vzz_1e21_V_per_m2": 13.2, "asymmetry": 0.78, "isotope": "155Gd", "quadrupole_coupling_size_MHz": 404, "highest_NQR_line_MHz": 222}, "Gd2": {"Vzz_1e21_V_per_m2": 14.5, "asymmetry": 0.18, "isotope": "155Gd", "quadrupole_coupling_size_MHz": 445, "highest_NQR_line_MHz": 224}, "W1": {"Vzz_1e21_V_per_m2": 28.7, "asymmetry": 0.76}, "W2": {"Vzz_1e21_V_per_m2": 27.2, "asymmetry": 0.81}, "O1": {"Vzz_1e21_V_per_m2": -1.08, "asymmetry": 0.51, "Vzz_axis": "at 83° to its shortest bond (to W)", "isotope": "17O", "quadrupole_coupling_size_MHz": 0.67, "highest_NQR_line_MHz": 0.192}, "O2": {"Vzz_1e21_V_per_m2": 3.85, "asymmetry": 0.57, "Vzz_axis": "at 31° to its shortest bond (to W)", "isotope": "17O", "quadrupole_coupling_size_MHz": 2.38, "highest_NQR_line_MHz": 0.677}, "O3": {"Vzz_1e21_V_per_m2": 1.9, "asymmetry": 0.31, "Vzz_axis": "at 38° to its shortest bond (to W)", "isotope": "17O", "quadrupole_coupling_size_MHz": 1.18, "highest_NQR_line_MHz": 0.346}, "O4": {"Vzz_1e21_V_per_m2": -2.95, "asymmetry": 0.22, "Vzz_axis": "at 69° to its shortest bond (to W)", "isotope": "17O", "quadrupole_coupling_size_MHz": 1.83, "highest_NQR_line_MHz": 0.543}, "O5": {"Vzz_1e21_V_per_m2": 4.87, "asymmetry": 0.38, "Vzz_axis": "at 26° to its shortest bond (to W)", "isotope": "17O", "quadrupole_coupling_size_MHz": 3.02, "highest_NQR_line_MHz": 0.881}, "O6": {"Vzz_1e21_V_per_m2": -1.5, "asymmetry": 0.83, "Vzz_axis": "at 73° to its shortest bond (to W)", "isotope": "17O", "quadrupole_coupling_size_MHz": 0.928, "highest_NQR_line_MHz": 0.252}, "O7": {"Vzz_1e21_V_per_m2": -1.52, "asymmetry": 0.87, "Vzz_axis": "at 50° to its shortest bond (to W)", "isotope": "17O", "quadrupole_coupling_size_MHz": 0.943, "highest_NQR_line_MHz": 0.255}, "O8": {"Vzz_1e21_V_per_m2": 2.91, "asymmetry": 0.9, "Vzz_axis": "at 44° to its shortest bond (to W)", "isotope": "17O", "quadrupole_coupling_size_MHz": 1.8, "highest_NQR_line_MHz": 0.483}, "O9": {"Vzz_1e21_V_per_m2": -1.83, "asymmetry": 0.5, "Vzz_axis": "at 84° to its shortest bond (to W)", "isotope": "17O", "quadrupole_coupling_size_MHz": 1.13, "highest_NQR_line_MHz": 0.326}}}, "structure": {"cell": {"a": 7.579, "b": 9.726, "c": 9.19, "beta": 107.8}, "sites": [["Gd", "4e", 0.2107, 0.0474, 0.43], ["Gd", "4e", 0.2723, 0.0574, 0.8429], ["W", "4e", 0.0765, 0.7231, 0.4633], ["W", "4e", 0.4336, 0.7551, 0.7657], ["O", "4e", 0.0037, 0.0933, 0.1806], ["O", "4e", 0.0538, 0.1047, 0.6075], ["O", "4e", 0.0919, 0.2062, 0.931], ["O", "4e", 0.2366, 0.6341, 0.1439], ["O", "4e", 0.2455, 0.6848, 0.8643], ["O", "4e", 0.273, 0.6208, 0.5801], ["O", "4e", 0.3955, 0.2136, 0.3362], ["O", "4e", 0.4433, 0.0927, 0.6553], ["O", "4e", 0.489, 0.1153, 0.0909]], "relaxed_in": "r²SCAN", "starting_structure": "a calculated one from the Materials Project"}, "ground_state": {"method": "r²SCAN", "program": "dft", "energy_above_hull_meV_per_atom": 0, "magnetic_order": "antiferromagnetic", "kind_of_order_is_decided_in_this_method": false}, "notes_on_the_results": {"notes": ["By Löwdin's projections, O2's p orbital along the axis of Vzz holds 1.58 electrons, and the two across it 1.69 each on average; O4's p orbital along the axis of Vzz holds 1.70 electrons, and the two across it 1.62 each on average; O5's p orbital along the axis of Vzz holds 1.58 electrons, and the two across it 1.70 each on average. These counts move charge from anions to cations, so they compare only between sites with like neighbours, and to about 0.03 electron. In our tests an imbalance of under 0.2 electron followed the gradient poorly.", "Where the asymmetry is near 1, Vzz's sign and axis say little.", "The remaining notes are on the crystal's structure and ground state.", "Learned potentials relaxed some other structures of this formula and put them higher, and DFT didn't calculate them, so one may still be lower.", "The magnetic order is undecided, since the lowest states are too close to rank with confidence."]}, "run_times": {"this_property": ["r²SCAN single point with electric field gradients (52 atoms, 72 k-points, spin-polarised): 3.4 min on 16 vCPUs (AMD EPYC).", "r²SCAN single point (52 atoms, 72 k-points, spin-polarised): 4.4 min on 16 vCPUs (AMD EPYC).", "Together these used 2.1 vCPU-hours."]}}